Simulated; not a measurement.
{"formula": "Au6Zn2In", "space_group": "C2/m", "property": "relaxed structure and formation energy", "method": {"name": "r²SCAN", "program": "dft", "known_error": "On alloys and other crystals with few anions or none in our tests, it missed measured formation enthalpies by 0.05 eV per atom and volumes by 1.5% on average. Its competing phases and elements may have used any of our builds. Put on one zero, their energies agreed within 0.13 meV per atom in nine of ten, but about one magnetic run in fifty ended in another state."}, "notes": ["A learned potential took the relaxation's first steps, and DFT finished it. No distortion of lower symmetry was looked for, except any that an order of spins or orbitals brings, so the crystal may be unstable against one.", "The values with spin–orbit coupling rest on a further run, with no atom moved. All the others leave it out.", "The hull is built from a list of measured and predicted phases of these elements, in the same method. Most of those were relaxed by a learned potential and then loosely by DFT, which in a few left the potential's cell as it was.", "In our tests the cohesive energies of 22 transition metals missed by 0.4 eV per atom on average, and a compound carries its elements' errors in proportion.", "The states at the Fermi level are averaged over about 0.1 eV.", "A label such as Au1 counts that element's sites, in the structure's order.", "The formation energy is relative to fcc Au, hcp Zn and tetragonal In.", "Our list of phases has no other structure of this formula, so none was compared."], "values": {"formation_energy_eV_per_atom": -0.155, "energy_above_hull_meV_per_atom": 32, "cohesive_energy_eV_per_atom": 3.03, "band_gap_eV": 0.0, "states_at_fermi_level_per_eV_per_atom": 0.27, "unenhanced_sommerfeld_coefficient_mJ_per_K2_per_mol_of_atoms": 0.65, "density_g_per_cm3": 15.01, "volume_Å3_per_atom": 17.54, "magnetic_order": "none", "formation_energy_with_spin_orbit_eV_per_atom": -0.158, "band_gap_with_spin_orbit_eV": 0.0, "states_at_fermi_level_with_spin_orbit_per_eV_per_atom": 0.27, "dimensions_of_bonding": 3, "is_polar": false, "nearest_neighbours_Å": {"Au–Zn": 2.68, "Au–In": 2.79}, "neighbours": {"Au1": "2 Zn at 2.68 Å, 3 In (1 at 2.79, 1 at 2.80 and 1 at 3.18 Å) and 5 Au at 2.83 to 3.10 Å", "Au2": "4 Zn (3 at 2.73 to 2.75 and 1 at 3.32 Å), 7 Au at 2.79 to 3.10 Å and 1 In at 2.96 Å", "Zn": "10 Au (8 at 2.68 to 2.75 and 2 at 3.32 Å)", "In": "10 Au at 2.79 to 3.18 Å"}, "shortest_distances_of_other_pairs_Å": {"Zn–In": 3.49, "Zn–Zn": 3.5}, "lowest_mixture_of_other_formulas": [{"formula": "Au3Zn", "space_group": "Cmce", "share_of_atoms": 0.556, "formation_energy_eV_per_atom": -0.149, "structure_is_from": "the Materials Project"}, {"formula": "AuIn", "space_group": "Cmcm", "share_of_atoms": 0.222, "formation_energy_eV_per_atom": -0.28, "structure_is_from": "our own calculations"}, {"formula": "Au5Zn3", "space_group": "Ibam", "share_of_atoms": 0.222, "formation_energy_eV_per_atom": -0.192, "structure_is_from": "the Materials Project"}], "energy_above_that_mixture_meV_per_atom": 32}, "structure": {"cell": {"a": 4.659, "b": 14.323, "c": 5.278, "beta": 116.31}, "sites": [["Au", "4i", 0.3346, 0, 0.1726], ["Au", "8j", 0.1515, 0.3216, 0.3006], ["Zn", "4g", 0, 0.159, 0], ["In", "2c", 0, 0, 0.5]], "relaxed_in": "r²SCAN", "before_relaxation": {"source": "a calculated one from the Alexandria database", "space_group": "C2/m", "cell": {"a": 4.617, "b": 14.665, "c": 5.303, "beta": 114.59}, "sites": [["Au", "4i", 0.3365, 0, 0.1738], ["Au", "8j", 0.1475, 0.3215, 0.3003], ["Zn", "4g", 0, 0.1586, 0], ["In", "2c", 0, 0, 0.5]]}}, "notes_on_the_results": {"notes": ["No lower state came from starting with parallel spins."]}, "run_times": {"relaxation_and_ground_state": ["The learned potential PET-MAD, first guess at the structure, which DFT may not use (9 atoms): 14 s on 4 vCPUs (AMD EPYC).", "r²SCAN single point, 2 runs (9 atoms): 16 s (280 k-points, light settings) and 18 s (60 k-points, spin-polarised) on 4 vCPUs (AMD EPYC).", "r²SCAN single point, 3 runs (9 atoms): from 10 s (280 k-points, spin-polarised, light settings) to 13 s (648 k-points) on 16 vCPUs (AMD EPYC), summing to 34 s.", "r²SCAN relaxation, 2 runs (9 atoms): 17 s (280 k-points, 7 steps) and 19 s (648 k-points, 6 steps) on 16 vCPUs (AMD EPYC).", "r²SCAN single point with band energies (9 atoms, 320 k-points, bands at 438 k-points): 12 s on 16 vCPUs (AMD EPYC).", "r²SCAN single point with density of states (9 atoms, 120 k-points, 960-point k-mesh for the density of states): 17 s on 16 vCPUs (AMD EPYC).", "r²SCAN+SOC single point with density of states (9 atoms, 120 k-points, 960-point k-mesh for the density of states): 51 s on 16 vCPUs (AMD EPYC).", "Together these used 43 vCPU-minutes."]}}